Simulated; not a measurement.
{"reaction": "TaCl5(AsH3) → TaCl5 + AsH3", "what": "Loss of AsH3 from (arsine)pentachlorotantalum as a neutral molecule, in the gas", "ligands": {"AsH3": "arsine"}, "about": "Each species is calculated as one uncharged molecule in vacuum, in its lowest form found, whatever its form in a real solid, liquid or vapour. Molecules are chosen to fill series, and some have never been made.", "series": ["Loss of AsH3 from MCl5(AsH3) as a neutral molecule, in the gas", "Loss of L from TaCl5L as a neutral molecule, in the gas"], "method": {"program": "The DFT code, in Gaussian basis sets, with all electrons and scalar relativity (X2C).", "structures": "Shapes, conformers and spins were searched with the learned potential OrbMol-v2. The lowest few of each spin were then relaxed in PBE0-D3(BJ), which also gave the harmonic vibrations. That used x2c-TZVPPall on C and H, and the energies' basis on other atoms.", "energies": "Single points on those structures, each with a search for lower electronic states, in x2c-TZVPPall (quadruple zeta from K on) with added diffuse functions, and with no counterpoise correction. Open shells are unrestricted, and so is a singlet where that lowers it. Each species has the spin that is lowest in ωB97M-V, which is the main method. ωB97M(2) is a double hybrid.", "CCSD(T)": "On restricted Hartree–Fock orbitals, in x2c-TZVPPall, plus MP2's change on going to x2c-QZVPPall with added diffuse functions. Hf to Hg instead have cc-pwCVTZ-PP and cc-pwCVQZ-PP, with core potentials. The valence is correlated, with any shells just under it, and the rest is frozen. It isn't extrapolated to a complete basis.", "thermal_terms": "An ideal gas at 1 bar, of rigid rotors with PBE0-D3(BJ)'s unscaled harmonic vibrations. The entropy of modes under about 100 cm⁻¹ is damped by Grimme's formula. Only one conformer counts, so entropies and free energies of floppy molecules are rough. All the methods share these terms, and the spin–orbit shift.", "charges_and_bond_orders": "Intrinsic charges and spin populations come from the DFT code's own form of intrinsic atomic orbitals, and bond orders are Wiberg–Mayer indices in similar orbitals.", "spin_orbit_coupling": "Its shift is that of self-consistent two-component PBE0, in a triple-zeta basis with spin–orbit core potentials on heavy atoms. A light degenerate radical has its first-order lowering instead, and a free F, Cl or Br atom has its hydride's shift plus that lowering (an atom's from the DFT code's built-in PBE atom)."}, "check_against_measurements": "This reaction counts as unchecked, as the check had too few cases like it. On 25 measured binding enthalpies of neutral ligands (mostly CO on transition metals, and amines and ethers on group 13), ωB97M-V is off by a mean of 13 kJ/mol (12%), and misses the marks that were set beforehand.", "check_of_the_search": "Of 139 random reactions that were searched again, with 2.5 times the effort and other random starts, 0 of 263 species and 2 of 32 saddles came out over 4 kJ/mol lower. The largest fall in a barrier was 41 kJ/mol (13%). The reaction enthalpies moved by a mean of 0.1 kJ/mol (0.04%). That leaves out 1 whose repeat hadn't ended.", "products_less_reactants": {"enthalpy_at_298_K_kJ_per_mol": {"ωB97M-V": 45.0, "PBE0-D3(BJ)": 49.9, "r²SCAN-D4": 39.3, "ωB97M(2)": 51.9, "CCSD(T)": 46.4}, "agreement": "The 5 values agree on its sign. They span 13 kJ/mol, or 28% of ωB97M-V's.", "its_parts_kJ_per_mol": {"ωB97M-V electronic energy": 52.6, "spin–orbit shift": -0.5, "PBE0-D3(BJ) zero-point energy": -7.1, "heating to 298 K": -0.1}, "PBE0-D3(BJ)_entropy_at_298_K_J_per_mol_K": 143, "ωB97M-V_Gibbs_energy_at_1_bar_kJ_per_mol": {"298 K": 2, "500 K": -28, "700 K": -58}, "D3(BJ)_dispersion's_part_of_PBE0's_value_kJ_per_mol": 18.2}, "the_broken_bond_in_PBE0-D3(BJ)": {"ligand": "AsH3", "distances_Å": {"Ta–As": 2.816}, "bond_order": 0.41, "relaxed_force_constant_N_per_m": 66, "ligand's_intrinsic_charge_e": 0.24, "ligand's_Bader_charge_e": 0.17, "electronic_energy_to_part_the_unrelaxed_fragments_kJ_per_mol": 93, "their_relaxation_afterwards_kJ_per_mol": {"the rest": -27, "the ligand": -9}}, "ceilings_on_the_rate": {"method": "A rough ceiling, as no path was searched: the equilibrium constant, times the rate at which the two products would rejoin if every collision of hard spheres 5 Å across did so, and at most kT/h. A barrier to rejoining, a change of spin or the need to line up makes the real rate lower, perhaps by powers of ten. It's the forward rate alone, in the high-pressure limit, so a small molecule at a reactor's pressure can be far slower, and a surface far faster. The rates aren't checked against measurements, and an error of 10 kJ/mol changes one 8-fold at 300 °C. The methods share their entropies, whose error can be tenfold too, and isn't in the spread.", "200 °C": {"log10_of_the_rate_per_s": {"ωB97M-V": 12.3, "PBE0-D3(BJ)": 11.8, "r²SCAN-D4": 13.0, "ωB97M(2)": 11.6, "CCSD(T)": 12.2}, "spread_across_methods_in_powers_of_ten": 1.4, "in_ωB97M-V": {"set_by": "the products' parting", "ΔH_kJ_per_mol": 42, "log10_of_the_prefactor_of_exp(−ΔH/RT)_per_s": 17.0}}, "300 °C": {"log10_of_the_rate_per_s": {"ωB97M-V": 13.1, "PBE0-D3(BJ)": 12.7, "r²SCAN-D4": 13.1, "ωB97M(2)": 12.6, "CCSD(T)": 13.0}, "spread_across_methods_in_powers_of_ten": 0.5, "at the cap that kT/h sets": ["ωB97M-V", "r²SCAN-D4"]}, "400 °C": "In every method it's at the cap that kT/h sets, 10^13.1 per s, so the energies don't limit it."}, "species": [{"species": "TaCl5(AsH3)", "name": "(arsine)pentachlorotantalum", "formula": "H3AsCl5Ta", "spin": "singlet", "starts_relaxed": {"by the learned potential": 32, "by DFT, until clearly higher": 1}, "in_PBE0-D3(BJ)": {"bonds_to_the_centre": [{"ligand": "Cl", "count": 1, "distances_Å": {"Ta–Cl": 2.262}, "bond_order": 1.06, "relaxed_force_constant_N_per_m": 274, "ligand's_intrinsic_charge_e": -0.22}, {"ligand": "Cl", "count": 3, "distances_Å": {"Ta–Cl": 2.33}, "bond_order": 0.91, "relaxed_force_constant_N_per_m": 200, "ligand's_intrinsic_charge_e": -0.32}, {"ligand": "Cl", "count": 1, "distances_Å": {"Ta–Cl": 2.32}, "bond_order": 0.94, "relaxed_force_constant_N_per_m": 211, "ligand's_intrinsic_charge_e": -0.31}, {"ligand": "AsH3", "count": 1, "distances_Å": {"Ta–As": 2.816}, "bond_order": 0.41, "relaxed_force_constant_N_per_m": 66, "ligand's_intrinsic_charge_e": 0.24}], "angles_degrees": {"As–Ta–Cl": [79, 81, 83, 178], "Cl–Ta–Cl": [89, 99, 162, 163]}, "centre's_charge_e": {"intrinsic": 1.23, "Bader": 2.59}, "dipole_moment_D": 3.45, "highest_filled_level_eV": -8.55, "orbital_gap_eV": 5.24, "zero_point_energy_kJ_per_mol": 81.6, "entropy_at_298_K_J_per_mol_K": 478, "strongest_harmonic_infrared_bands_[cm⁻¹,km/mol]": [[358, 300], [400, 92], [891, 111], [2273, 72], [2300, 39]], "atoms_Å": "Ta 0.000 0.000 0.000; Cl 1.417 -1.710 0.431; Cl -1.731 -1.220 -0.970; Cl 0.745 0.541 -2.135; Cl 1.274 1.753 0.829; Cl -1.183 -0.014 2.002; As -1.834 2.057 -0.579; H -3.188 1.979 0.061; H -1.504 3.487 -0.260; H -2.258 2.226 -2.009"}}, {"species": "TaCl5", "name": "tantalum pentachloride", "formula": "Cl5Ta", "spin": "singlet", "starts_relaxed": {"by the learned potential": 16, "by DFT, until clearly higher": 3}, "in_PBE0-D3(BJ)": {"bonds_to_the_centre": [{"ligand": "Cl", "count": 3, "distances_Å": {"Ta–Cl": 2.264}, "bond_order": 1.07, "relaxed_force_constant_N_per_m": 247, "ligand's_intrinsic_charge_e": -0.23}, {"ligand": "Cl", "count": 2, "distances_Å": {"Ta–Cl": 2.313}, "bond_order": 0.95, "relaxed_force_constant_N_per_m": 227, "ligand's_intrinsic_charge_e": -0.3}], "angles_degrees": {"Cl–Ta–Cl": [90, 120, 180]}, "centre's_charge_e": {"intrinsic": 1.3, "Bader": 2.6}, "dipole_moment_D": 0.01, "highest_filled_level_eV": -9.15, "orbital_gap_eV": 5.49, "zero_point_energy_kJ_per_mol": 17.2, "entropy_at_298_K_J_per_mol_K": 399, "strongest_harmonic_infrared_bands_[cm⁻¹,km/mol]": [[140, 9], [166, 10], [371, 182], [409, 194]], "atoms_Å": "Ta 0.000 0.000 0.000; Cl -1.525 -1.192 -1.175; Cl 1.696 -1.302 -0.883; Cl 0.947 1.844 -0.910; Cl -1.696 1.304 0.880; Cl 0.581 -0.656 2.087"}}, {"species": "AsH3", "name": "arsine", "formula": "H3As", "smiles": "[AsH3]", "spin": "singlet"}], "run_times": ["search over shapes, conformers and spins, with the learned potential OrbMol-v2, 3 runs (4 to 10 atoms): 17 to 70 s each on 4 vCPUs (AMD EPYC).", "PBE0-D3(BJ) relaxations and vibrations, in the DFT code (10 atoms): 817 s on 8 vCPUs (Intel Xeon).", "single points in four functionals, with PBE0's charges and bond orders, in the DFT code (10 atoms): 169 s on 8 vCPUs (AMD EPYC).", "PBE0-D3(BJ) relaxations and vibrations, in the DFT code, 2 runs (4 to 6 atoms): 25 to 386 s each on 4 vCPUs (AMD EPYC).", "single points in four functionals, with PBE0's charges and bond orders, in the DFT code, 2 runs (4 to 6 atoms): 11 to 61 s each on 4 vCPUs (AMD EPYC).", "PBE0 single points without and with spin–orbit coupling, in the DFT code (10 atoms): 44 s on 8 vCPUs (AMD EPYC).", "CCSD(T) in a triple-zeta basis, and MP2 in a quadruple-zeta one, in the DFT code, 2 runs (6 to 10 atoms): 49 to 480 s each on 16 vCPUs (AMD EPYC).", "PBE0 single points without and with spin–orbit coupling, in the DFT code, 2 runs (4 to 6 atoms): 3 to 8 s each on 4 vCPUs (AMD EPYC).", "CCSD(T) in a triple-zeta basis, and MP2 in a quadruple-zeta one, in the DFT code (4 atoms): 5 s on 4 vCPUs (AMD EPYC).", "PBE0-D3(BJ) single points of the two unrelaxed fragments, in the DFT code (6 atoms): 36 s on 4 vCPUs (AMD EPYC)."]}